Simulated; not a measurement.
{"material": "amorphous SiO₂/largely crystalline HfO₂ with an oxide layer of 50% Cs and 50% Hg", "family": "dipole layers between amorphous silica and largely crystalline hafnia", "design": {"dopant": "Hg", "codopant": "Cs", "share": 50}, "added_cations_1e14_per_cm2": {"Cs": 3.63, "Hg": 3.63}, "method": "Learned potentials made this structure. NEP89 quenched the two films, and PET-MAD relaxed them, and then, with every mass set to 25 u, melted the middle of the stack at 5000 K, held it at 3200 K for 4.5 ps, cooled it to 1400 K in 9 ps and then to 100 K, and relaxed it. r²SCAN at 500 eV (PAW, Γ point, dipole correction) then relaxed it for up to 12 steps, towards 0.12 eV/Å. Atoms tagged 0 stayed where the potentials put them, and those tagged 2 moved as one body. The undoped stacks' and crystalline oxides' values were calculated beforehand in the DFT code, with the same PAW files. A threshold shift is the vacuum step of a blank, which is the same stack with a layer of HfO₂, less this stack's.", "check_against_measurements": "This method missed its check: for six elements, differences between mean shifts were 0.32 V off, where 0.25 was allowed and predicting no change gives 0.44. That supports a large change's direction, and not its size. The other quantities are unchecked. No measured shift was compared for Cs. No measured shift was compared for Hg.", "limits": "There is no silicon channel, gate metal or fixed charge, and the layer was put at the interface by hand. The potentials have no explicit long-range electrostatics. PET-MAD's energies favour large dipoles more than r²SCAN's do, so it probably exaggerates differences between layers. The slab's free faces can set its gap. The melt's height is fixed by an assumed volume for each oxide, which the added thickness mostly repeats.", "note": "This is one small glass. Its step scatters from glass to glass by 0.6 to 1.2 V, depending on the layer, so only the mean of many is a prediction. A state's shares are as the DFT code divides it among the atoms, and another division would give other shares.", "zero_of_the_shifts": "The blank only adds HfO₂ to HfO₂, which should shift nothing, yet its vacuum step lies 0.26 ± 0.05 V from that of the stack with no layer, for an unknown cause. So the zero of these shifts is unsure by about that much, and those from the blank were mostly more negative than the measured ones.", "threshold_shift_of_all_cells_V": {"mean": -1.656, "standard_error": 0.107, "cells": 99, "mean_from_the_stack_with_no_layer": -1.392}, "r2SCAN": {"vacuum_step_hafnia_less_silica_eV": 0.476, "slab_gap_eV": 0.751, "highest_filled_state_shares": {"Si": 0.0, "O": 0.95, "Hf": 0.05, "Hg": 0.0, "Cs": 0.0}, "lowest_empty_state_shares": {"Si": 0.03, "O": 0.49, "Hf": 0.01, "Hg": 0.46, "Cs": 0.02}, "threshold_shift_V": -2.451, "largest_force_left_eV_per_angstrom": 0.992, "dopants": {"Cs": {"effective_coordination_number": 5.64, "oxygen_bond_angstrom": 3.018, "share_of_its_oxygens_on_Si": 0.68, "share_of_its_oxygens_on_Hf": 0.44}, "Hg": {"effective_coordination_number": 2.13, "oxygen_bond_angstrom": 2.017, "share_of_its_oxygens_on_Si": 0.75, "share_of_its_oxygens_on_Hf": 0.38}}, "Si_O_Si_bridges": 43, "oxygens_on_one_Si": 10, "O_O_bonds": 0}, "structure_from_the_learned_potentials": {"cell_angstrom": [10.5, 10.5, 30.0], "elements": "Si Si O O O Si O Si Si O O Si O O Si O O O O O O Si O O Si Si Si Si O O O Si O O O O Si O Si O O O O O Si O O O Si O O Si O Si O O Si O O O Si O Si O O O O O Si O Si O O O O Hf O Hf O Hf O O Hf O Hf Hf O O Hf O O O Hf O Hf O Hf O O O Hf O Hf O Hf Hf O Hf O O O O O O O O O O O O Hf O O O O Hf Hf O O Hf O O O Hf Hf Hf O Hf O O Hf O O O O Hg O O O Hg Hg Cs O Cs O Hg Cs Cs", "tags": "01101100010001111011011010111101100111011111110010010011101000001100010021211111222212222112121221111122111221211121212122121212122221222111221111111111111111", "positions_angstrom": [[5.265, 9.789, 6.345], [7.027, 6.126, 9.156], [1.201, 3.006, 16.953], [4.364, 3.748, 6.75], [7.6, 6.002, 10.694], [2.046, 3.497, 12.697], [2.082, 4.79, 7.401], [4.171, 7.804, 8.359], [0.012, 1.104, 7.072], [4.298, 10.475, 11.98], [4.382, 6.175, 8.078], [0.307, 8.926, 6.081], [2.952, 1.602, 7.555], [1.268, 8.739, 14.535], [10.316, 7.625, 10.86], [9.214, 8.784, 16.01], [9.185, 2.029, 15.096], [5.263, 8.869, 7.723], [6.649, 2.868, 11.0], [10.394, 8.336, 12.325], [6.665, 4.502, 8.871], [2.644, 7.633, 10.735], [1.799, 2.928, 9.268], [0.81, 10.486, 6.184], [1.33, 8.865, 12.963], [8.231, 9.89, 6.318], [2.207, 3.261, 15.688], [6.856, 6.229, 12.094], [3.279, 4.573, 12.773], [0.998, 3.954, 11.56], [0.596, 0.721, 8.57], [7.619, 1.712, 14.892], [9.053, 3.598, 11.265], [3.448, 6.298, 5.71], [4.139, 8.991, 5.419], [10.155, 6.038, 11.017], [2.868, 0.627, 11.722], [7.34, 4.862, 12.878], [2.056, 1.378, 8.888], [5.225, 6.109, 12.054], [9.196, 8.311, 9.921], [1.603, 10.387, 12.454], [5.951, 7.262, 9.333], [7.418, 2.423, 13.384], [10.276, 4.479, 10.61], [2.771, 2.14, 12.241], [1.498, 8.148, 5.29], [10.365, 4.466, 8.877], [7.682, 3.431, 12.137], [6.758, 9.815, 5.659], [2.825, 8.132, 7.5], [5.806, 3.48, 9.754], [8.307, 6.558, 8.17], [2.994, 7.885, 5.893], [3.741, 8.365, 9.845], [2.717, 0.587, 10.098], [4.007, 5.218, 11.477], [8.932, 0.849, 6.709], [1.199, 7.943, 10.099], [9.318, 9.075, 5.392], [3.603, 5.219, 6.97], [0.397, 2.699, 6.962], [4.455, 2.186, 7.357], [5.073, 0.924, 6.52], [4.495, 4.106, 10.436], [2.902, 6.048, 10.666], [5.297, 2.321, 8.756], [10.45, 8.149, 7.499], [1.056, 3.74, 8.07], [2.564, 8.009, 12.313], [9.045, 8.014, 8.329], [8.076, 9.159, 7.751], [2.199, 5.763, 24.65], [2.306, 9.888, 21.049], [9.194, 5.763, 24.647], [9.334, 10.348, 19.14], [6.065, 6.849, 20.375], [3.914, 6.57, 20.611], [0.607, 6.381, 16.293], [7.417, 5.219, 20.485], [9.188, 2.953, 24.706], [2.193, 0.512, 24.656], [0.446, 1.804, 24.284], [0.449, 0.551, 22.701], [6.448, 2.355, 18.268], [9.201, 9.642, 23.187], [9.199, 0.514, 24.658], [0.445, 3.277, 22.898], [3.946, 7.052, 24.283], [7.252, 0.139, 14.673], [1.6, 10.33, 16.669], [5.696, 8.202, 24.71], [0.416, 5.629, 20.572], [5.692, 0.512, 24.643], [0.608, 8.307, 16.462], [7.454, 0.545, 22.7], [2.197, 4.39, 23.179], [8.114, 1.328, 18.535], [0.681, 5.088, 18.734], [0.081, 8.774, 18.431], [4.018, 3.486, 19.965], [5.808, 9.647, 21.093], [9.192, 4.388, 23.181], [7.432, 5.799, 22.701], [1.981, 8.921, 19.319], [4.154, 0.188, 20.494], [9.234, 4.427, 21.066], [5.689, 4.392, 23.183], [2.199, 2.954, 24.707], [8.74, 6.776, 20.276], [2.196, 8.205, 24.709], [2.406, 7.74, 17.562], [9.065, 9.656, 20.989], [2.793, 1.95, 20.04], [7.451, 8.523, 22.898], [6.746, 2.347, 16.12], [5.692, 5.76, 24.661], [7.053, 4.142, 18.798], [3.934, 0.543, 22.695], [0.651, 0.77, 18.892], [5.697, 9.634, 23.18], [5.689, 2.953, 24.707], [1.756, 7.182, 20.392], [3.948, 8.519, 22.89], [7.714, 9.115, 18.793], [3.941, 1.803, 24.277], [2.08, 5.742, 17.526], [3.944, 3.267, 22.882], [5.496, 4.46, 21.07], [7.446, 7.052, 24.285], [0.449, 8.523, 22.888], [0.451, 5.8, 22.696], [7.439, 3.273, 22.888], [2.309, 1.53, 18.067], [0.449, 7.056, 24.279], [2.198, 9.64, 23.181], [3.951, 5.796, 22.699], [7.444, 8.397, 20.542], [4.309, 2.929, 18.076], [3.704, 5.437, 18.983], [7.442, 1.806, 24.279], [9.202, 8.202, 24.71], [2.266, 4.635, 21.052], [5.437, 1.792, 20.004], [3.452, 10.409, 18.55], [3.341, 10.218, 15.271], [7.181, 7.605, 12.841], [1.461, 3.343, 14.2], [2.858, 4.724, 15.982], [5.429, 10.434, 13.719], [0.037, 0.838, 15.866], [5.496, 8.328, 17.297], [3.185, 1.996, 15.827], [5.454, 4.756, 15.196], [3.952, 8.34, 19.815], [8.304, 8.223, 14.38], [9.131, 4.495, 16.718], [6.556, 10.011, 10.25]]}, "structure_after_r2SCAN": {"cell_angstrom": [10.5, 10.5, 30.0], "elements": "Si Si O O O Si O Si Si O O Si O O Si O O O O O O Si O O Si Si Si Si O O O Si O O O O Si O Si O O O O O Si O O O Si O O Si O Si O O Si O O O Si O Si O O O O O Si O Si O O O O Hf O Hf O Hf O O Hf O Hf Hf O O Hf O O O Hf O Hf O Hf O O O Hf O Hf O Hf Hf O Hf O O O O O O O O O O O O Hf O O O O Hf Hf O O Hf O O O Hf Hf Hf O Hf O O Hf O O O O Hg O O O Hg Hg Cs O Cs O Hg Cs Cs", "tags": "01101100010001111011011010111101100111011111110010010011101000001100010021211111222212222112121221111122111221211121212122121212122221222111221111111111111111", "positions_angstrom": [[5.265, 9.789, 6.345], [7.035, 6.123, 9.16], [1.829, 2.55, 16.679], [4.364, 3.748, 6.75], [7.606, 6.006, 10.701], [2.064, 3.574, 12.662], [2.082, 4.79, 7.401], [4.171, 7.804, 8.359], [0.012, 1.104, 7.072], [4.201, 10.46, 12.101], [4.382, 6.175, 8.078], [0.307, 8.926, 6.081], [2.952, 1.602, 7.555], [1.706, 8.919, 14.491], [10.347, 7.645, 10.868], [9.6, 8.693, 15.742], [9.338, 1.771, 14.921], [5.263, 8.869, 7.723], [6.64, 2.85, 11.0], [10.49, 8.306, 12.372], [6.665, 4.502, 8.871], [2.666, 7.652, 10.683], [1.798, 2.924, 9.27], [0.81, 10.486, 6.184], [1.443, 8.896, 12.912], [8.231, 9.89, 6.318], [2.647, 3.29, 15.476], [6.835, 6.224, 12.089], [3.277, 4.65, 12.706], [0.981, 3.979, 11.548], [0.596, 0.721, 8.57], [7.743, 1.686, 14.853], [9.04, 3.626, 11.252], [3.448, 6.298, 5.71], [4.139, 8.991, 5.419], [10.172, 6.066, 11.011], [2.824, 0.699, 11.691], [7.277, 4.842, 12.878], [2.056, 1.378, 8.888], [5.218, 6.18, 11.975], [9.214, 8.325, 9.931], [1.544, 10.418, 12.329], [5.963, 7.265, 9.317], [7.5, 2.392, 13.356], [10.265, 4.506, 10.599], [2.753, 2.192, 12.207], [1.498, 8.148, 5.29], [10.365, 4.466, 8.877], [7.677, 3.436, 12.124], [6.758, 9.815, 5.659], [2.825, 8.132, 7.5], [5.808, 3.482, 9.749], [8.307, 6.558, 8.17], [2.994, 7.885, 5.893], [3.764, 8.412, 9.825], [2.793, 0.611, 10.079], [4.016, 5.264, 11.419], [8.932, 0.849, 6.709], [1.213, 7.996, 10.093], [9.318, 9.075, 5.392], [3.603, 5.219, 6.97], [0.397, 2.699, 6.962], [4.455, 2.186, 7.357], [5.073, 0.924, 6.52], [4.498, 4.113, 10.416], [2.913, 6.074, 10.573], [5.297, 2.321, 8.756], [10.45, 8.149, 7.499], [1.056, 3.74, 8.07], [2.649, 8.038, 12.252], [9.045, 8.014, 8.329], [8.076, 9.159, 7.751], [2.702, 5.675, 24.55], [2.777, 9.755, 20.977], [9.698, 5.675, 24.547], [9.718, 10.248, 19.104], [6.514, 6.749, 20.31], [4.41, 6.581, 20.528], [1.006, 6.322, 16.315], [7.9, 5.107, 20.421], [9.691, 2.865, 24.606], [2.696, 0.424, 24.556], [0.949, 1.716, 24.184], [0.953, 0.463, 22.601], [6.897, 2.269, 18.264], [9.704, 9.554, 23.087], [9.702, 0.426, 24.558], [0.948, 3.189, 22.798], [4.45, 6.965, 24.182], [7.14, 0.149, 14.64], [1.806, 10.324, 16.707], [6.199, 8.114, 24.61], [0.822, 5.564, 20.477], [6.195, 0.424, 24.543], [0.953, 8.238, 16.422], [7.957, 0.457, 22.6], [2.7, 4.302, 23.079], [8.58, 1.278, 18.362], [1.208, 4.828, 18.67], [0.411, 8.699, 18.306], [4.408, 3.474, 20.005], [6.296, 9.54, 20.99], [9.695, 4.3, 23.081], [7.936, 5.711, 22.6], [2.358, 8.925, 19.225], [4.624, 0.057, 20.483], [9.716, 4.311, 20.935], [6.193, 4.304, 23.083], [2.702, 2.867, 24.607], [9.24, 6.656, 20.158], [2.7, 8.117, 24.608], [2.817, 7.787, 17.423], [9.525, 9.523, 20.895], [3.236, 1.886, 20.236], [7.954, 8.435, 22.798], [6.999, 2.343, 16.119], [6.195, 5.672, 24.561], [7.518, 4.056, 18.689], [4.438, 0.455, 22.595], [1.089, 0.549, 19.082], [6.2, 9.546, 23.079], [6.192, 2.865, 24.607], [2.152, 7.085, 20.107], [4.451, 8.431, 22.79], [8.114, 9.03, 18.727], [4.445, 1.715, 24.176], [2.546, 5.77, 17.579], [4.447, 3.179, 22.782], [6.014, 4.325, 20.961], [7.949, 6.964, 24.184], [0.953, 8.435, 22.788], [0.954, 5.712, 22.595], [7.942, 3.185, 22.788], [2.654, 1.546, 18.355], [0.952, 6.968, 24.178], [2.701, 9.553, 23.081], [4.454, 5.708, 22.598], [7.892, 8.274, 20.489], [4.424, 2.834, 18.083], [4.22, 5.456, 18.886], [7.945, 1.718, 24.178], [9.705, 8.115, 24.61], [2.812, 4.602, 20.934], [5.87, 1.67, 19.865], [3.805, 10.44, 18.489], [3.021, 10.926, 15.006], [7.168, 7.586, 12.87], [1.57, 3.488, 14.205], [3.234, 4.698, 16.009], [5.594, 10.668, 13.478], [0.125, 0.723, 15.959], [5.806, 8.755, 17.161], [3.866, 2.3, 14.879], [5.942, 4.984, 15.733], [4.382, 8.348, 19.692], [8.462, 8.073, 14.304], [9.694, 4.263, 16.645], [6.534, 10.004, 10.17]]}, "run_times": ["melt and quench of 2 cells with the learned potential PET-MAD, 64 runs (158 atoms): 2,548 to 8,130 s each on 4 vCPUs (AMD EPYC, Intel Xeon).", "r²SCAN relaxation, 119 runs (158 atoms): 164 to 1,508 s each on 16 vCPUs (AMD EPYC, Intel Xeon).", "HSE06 single point, 3 runs (158 atoms): 474 to 675 s each on 16 vCPUs (AMD EPYC)."]}